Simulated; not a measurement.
{"formula": "Hf5ZnSb3", "space_group": "P6_3/mcm", "property": "Bader charges", "method": {"name": "r²SCAN, with Bader's analysis of the density", "program": "our DFT code", "known_error": "In our tests on over 100 crystals, our DFT code's and VASP's mean charges of an element differed by 0.01 e in the median, and by about 0.3 e at most, in perchlorates, where our DFT code's match a calculation with all the electrons."}, "notes": ["Sites are numbered by element in the order of the structure's list, and are given only where an element's atoms differ by 0.05 e or more.", "A Bader charge is not an oxidation state: in a salt it's usually smaller, and in an alloy it also counts how the atoms share the space.", "Our own script averages the atoms' charges, and gives any maximum of the density on a bond between two like atoms of a non-metal or metalloid to those atoms.", "Electrons between the atoms, as in an electride, count as an atom's unless the density has a maximum there.", "The values leave out spin–orbit coupling."], "values": {"mean_charges_e": {"Hf": 1.15, "Zn": -1.14, "Sb": -1.54}, "charges_of_unlike_sites_e": {"Hf1": 0.91, "Hf2": 1.31}, "mean_basin_volumes_Å3": {"Hf": 16.1, "Zn": 18.5, "Sb": 27.8}}, "structure": {"cell": {"a": 8.557, "c": 5.748}, "sites": [["Hf", "4d", "1/3", "2/3", 0], ["Hf", "6g", 0.2679, 0, 0.25], ["Zn", "2b", 0, 0, 0], ["Sb", "6g", 0.6137, 0, 0.25]], "relaxed_in": "r²SCAN", "starting_structure": "a calculated one from the Materials Project"}, "ground_state": {"method": "r²SCAN", "program": "our DFT code", "energy_above_hull_meV_per_atom": 0, "magnetic_order": "none"}, "run_times": {"this_property": ["Our DFT code, r²SCAN single point with Bader charges (18 atoms, 324 k-points): 30 s on 16 vCPUs (AMD EPYC)."]}}